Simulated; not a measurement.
{"formula": "K4SrPu3O12", "space_group": "R-3", "property": "magnetic ordering temperature, exchange couplings and magnons", "method": {"name": "r²SCAN+U (U = 1 eV on Pu) fit to collinear orders' energies, with a classical Monte Carlo", "program": "The DFT code and UppASD 6.0.2", "known_error": "Our tests had too few crystals with such spins to give its error."}, "notes": ["The couplings are from the energies of collinear orders, with the relaxed crystal held. 19 runs were made, in cells of up to 40 atoms. The k-meshes have 18 to 27 points.", "The Curie–Weiss temperature is much rougher than an ordering temperature, and can have the wrong sign where couplings compete.", "With the same couplings, quantum spins S would have mean-field and Curie–Weiss temperatures (S + 1)/S times as large as these classical ones.", "With a U the couplings and magnons may still be too strong. Classical spins order too low, which can hide that in the temperature.", "The remaining notes are on the crystal's structure and ground state.", "An order of f orbitals can distort a crystal far more here than it really does.", "r²SCAN+U can choose the wrong magnetic order, or give one to a crystal that really has none."], "caution": "The crystal's structure or ground state is in some doubt; see the notes after the results.", "values": {"curie_temperature_K": null}, "structure": {"cell": {"a": 12.185, "c": 7.444}, "sites": [["K", "3a", 0, 0, 0], ["K", "9e", 0.5, 0, 0], ["Sr", "3b", 0, 0, 0.5], ["Pu", "9d", 0.5, 0, 0.5], ["O", "18f", 0.0137, 0.2567, 0.0161], ["O", "18f", 0.0783, 0.186, 0.6893]], "relaxed_in": "r²SCAN+U (U = 1 eV on Pu)", "starting_structure": "a calculated one from the Alexandria database"}, "ground_state": {"method": "r²SCAN+U", "program": "dft", "energy_above_hull_meV_per_atom": 3, "magnetic_order": "ferromagnetic"}, "notes_on_the_results": {"notes": ["Because of the f moments of Pu, none of the figures below is given as a value.", "They are fitted to E = −Σ J e·e over pairs of unit vectors, so a positive J favours parallel spins. There are 10 couplings, out to 8.6 Å, which take in those of longer bonds. Of the couplings, 5 are too small to tell from none, and taken as none. The fit misses the energies by 0.03 meV per spin, where those energies span 15 meV per spin. The spins are Pu 2.0 μB, by the orders' net moments. Spin–orbit coupling is left out, and the functional describes the f moments of Pu badly, so what follows may be far from the truth.", "The chief couplings in meV, each with the first atom's number of such neighbours: Pu–Pu +3.66 (4 at 4.30 Å), +0.12 (8 at 6.09 Å), −0.42 (2 at 8.61 Å), +0.17 (2 at 8.61 Å).", "All of one atom's couplings add up to: Pu +15.1 meV.", "In the model this order is stable against every small turn, so no spiral, canting or other order lies lower.", "In a classical Monte Carlo (UppASD) it orders at 37 K, against 58 K in mean field. The Curie–Weiss temperature is +58 K for these classical spins.", "Magnons, by UppASD's linear spin-wave theory without anisotropy: their band is 29 meV wide, and the stiffness D of ħω = Dq² is 45 meV Å². That is an exchange stiffness A of 0.34 pJ/m.", "The remaining notes are on the crystal's structure and ground state.", "The crystal's relaxation began in space group Im-3m with 20 atoms in the primitive cell, and didn't keep that symmetry.", "The ground state's moments on plutonium are the spins alone, without the orbital moments that spin–orbit coupling brings. The real moments on plutonium, and their order, may be quite different, or they may vanish."]}, "run_times": {"this_property": ["r²SCAN+U single point, 18 runs (spin-polarised): from 18 s (40 atoms, 3×3×3 k-mesh) to 3.4 min (40 atoms, 18 k-points) on 16 vCPUs, summing to 25 min.", "r²SCAN+U single point (20 atoms, 3×3×3 k-mesh, spin-polarised): 29 s on 4 vCPUs (Intel Xeon).", "UppASD, classical Heisenberg Monte Carlo temperature scan with the model's ground state and spin waves (3 spins and 24 couplings per cell, supercells of some thousands of spins): 17 s on 16 vCPUs (AMD EPYC).", "Together these used 6.8 vCPU-hours."]}}